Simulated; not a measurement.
{"formula": "La2Sc2Bi2P", "space_group": "I4/mmm", "property": "relaxed structure and formation energy", "method": {"name": "r²SCAN+rVV10", "program": "our DFT code"}, "notes": ["A learned potential took the relaxation's first steps, and DFT finished it. No distortion of lower symmetry was looked for, except any that an order of spins or orbitals brings, so the crystal may be unstable against one.", "The values with spin–orbit coupling rest on a further run, with no atom moved. All the others leave it out. In our tests on six compounds, our DFT code and VASP differed by 0.01 eV per atom on average in the coupling's effect on the formation energy.", "The hull is built from a list of measured and predicted phases of these elements, in the same method. Most of those were relaxed by a learned potential and then loosely by DFT, which in a few left the potential's cell as it was.", "In our tests the cohesive energies of 22 transition metals missed by 0.4 eV per atom on average, and a compound carries its elements' errors in proportion.", "Without spin–orbit coupling, which lowers free atoms of Tl, Pb, Bi and Po, the cohesive energy is too high.", "The states at the Fermi level are averaged over about 0.1 eV.", "Our list of phases has no other structure of this formula, so none was compared."], "structure": {"cell": {"a": 4.872, "c": 16.793}, "sites": [["La", "4e", 0, 0, 0.1695], ["Sc", "4c", 0, 0.5, 0], ["Bi", "4e", 0, 0, 0.3705], ["P", "2a", 0, 0, 0]], "relaxed_in": "r²SCAN+rVV10", "before_relaxation": {"source": "a calculated one from the Alexandria database", "space_group": "I4/mmm", "cell": {"a": 4.9, "c": 16.872}, "sites": [["La", "4e", 0, 0, 0.1685], ["Sc", "4c", 0, 0.5, 0], ["Bi", "4e", 0, 0, 0.37], ["P", "2a", 0, 0, 0]]}}, "values": {"formation_energy_eV_per_atom": -1.164, "energy_above_hull_meV_per_atom": 98, "cohesive_energy_eV_per_atom": 4.81, "band_gap_eV": 0.0, "states_at_fermi_level_per_eV_per_atom": 0.79, "unenhanced_sommerfeld_coefficient_mJ_per_K2_per_mol_of_atoms": 1.87, "density_g_per_cm3": 6.81, "volume_Å3_per_atom": 28.47, "magnetic_order": "none", "formation_energy_with_spin_orbit_eV_per_atom": -1.145, "band_gap_with_spin_orbit_eV": 0.0, "states_at_fermi_level_with_spin_orbit_per_eV_per_atom": 0.79, "dimensions_of_bonding": 3, "is_polar": false, "nearest_neighbours_Å": {"Sc–P": 2.44, "La–P": 2.85, "Sc–Bi": 3.27}, "neighbours": {"La": "1 P at 2.85 Å, 5 Bi (1 at 3.38 and 4 at 3.51 Å) and 4 Sc at 3.75 Å", "Sc": "2 P at 2.44 Å (180° apart), 4 Bi at 3.27 Å, 4 Sc at 3.44 Å and 4 La at 3.75 Å", "Bi": "4 Sc at 3.27 Å and 5 La (1 at 3.38 and 4 at 3.51 Å)", "P": "4 Sc at 2.44 Å and 2 La at 2.85 Å [PSc₄La₂ octahedron]"}, "lowest_mixture_of_other_formulas": [{"formula": "LaBi", "space_group": "Fm-3m", "share_of_atoms": 0.571, "formation_energy_eV_per_atom": -1.305, "structure_is_from": "the Materials Project"}, {"formula": "Sc3P2", "space_group": "Pnma", "share_of_atoms": 0.238, "formation_energy_eV_per_atom": -1.442, "structure_is_from": "the Materials Project"}, {"formula": "Sc3P", "space_group": "Pnma", "share_of_atoms": 0.191, "formation_energy_eV_per_atom": -0.906, "structure_is_from": "the Materials Project"}], "energy_above_that_mixture_meV_per_atom": 98}, "notes_on_the_results": {"notes": ["The formation energy is relative to double hcp La, hcp Sc (ferromagnetic in r²SCAN+rVV10, unlike the real metal; the moments lower that metal by about 40 meV per Sc atom), rhombohedral Bi and black P (measured enthalpies usually start from red P or else from white P, which lies higher).", "No lower state came from starting with parallel or opposed spins."], "on_the_method": {"known_error": "On compounds with a large volume per atom in our tests, it missed measured formation enthalpies by 0.06 eV per atom and volumes by 1.7% on average. Its competing phases and elements may have used any of our builds. Put on one zero, their energies agreed within 0.13 meV per atom in nine of ten, but about one magnetic run in fifty ended in another state."}}, "run_times": {"relaxation_and_ground_state": ["The learned potential PET-MAD, first guess at the structure, which DFT may not use (7 atoms): 14 s on 4 vCPUs (AMD EPYC).", "Our DFT code, r²SCAN+rVV10 single point, 9 runs (7 atoms): from 7 s (147 k-points, light settings) to 17 s (147 k-points, spin-polarised, light settings) on 4 vCPUs (AMD EPYC), summing to 1.8 min.", "Our DFT code, r²SCAN+rVV10 single point, 3 runs (14 atoms, spin-polarised, light settings): from 8 s (100 k-points) to 13 s (128 k-points) on 16 vCPUs (AMD EPYC), summing to 30 s.", "Our DFT code, r²SCAN+rVV10 relaxation (7 atoms, 243 k-points, 5 steps): 10 s on 16 vCPUs (AMD EPYC).", "Our DFT code, r²SCAN+rVV10 single point with band energies (7 atoms, 243 k-points, bands at 127 k-points): 7 s on 16 vCPUs (AMD EPYC).", "Our DFT code, r²SCAN+rVV10 single point with density of states (7 atoms, 147 k-points, 1,176-point k-mesh for the density of states): 11 s on 16 vCPUs (AMD EPYC).", "Our DFT code, r²SCAN+rVV10+SOC single point with density of states (7 atoms, 147 k-points, 1,176-point k-mesh for the density of states): 21 s on 16 vCPUs (AMD EPYC).", "Together these used 29 vCPU-minutes."]}}